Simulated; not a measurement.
{"fragment": "IrCp(CO)2", "formula": "IrC7H5O2", "covered_by": "H*, 10 in the cell, or 5.5 a nm²", "abbreviations": {"Cp": "cyclopentadienyl, C5H5"}, "face": "Ir(211)", "about": "Part of a network of reactions for the thermal atomic layer deposition of Ir on itself. The slab was cut from the crystal at rev-vdW-DF2's lattice (a = 3.859 Å), and is 8.5 Å thick, with its lowest 50% of atoms held. It has (111) terraces three atoms wide, between (100) steps. In rev-vdW-DF2's tests of this slab with Cl, CO and an adatom, a finer k-mesh than the energies' moved an energy of adsorption by up to 0.008 eV (0.4%), a wider cell (where the site was the same) by 0.009 eV (0.5%), and more held layers by 0.02 eV (1.2%), where the percentages are of those energies' mean size.", "method": "Plane-wave PAW DFT in our DFT code. rev-vdW-DF2 made the structures and vibrations, from starts that learned potentials proposed, and r²SCAN+rVV10, optB88-vdW and RPBE are single points on those structures. optB88-vdW is close kin to rev-vdW-DF2, so their agreement shows little. RPBE has no dispersion, so it binds large fragments too weakly, to the slab and to each other. A star marks what is adsorbed. Energies are electronic, with no zero-point energy unless they say so. PET-MAD ran with D3 dispersion. The slab is Ir120, with its lowest 60 atoms held, in a cell of 1.82 nm² by 25 Å, with a dipole correction. Its k-mesh is 2×2 shifted for structures and 2×2 shifted for energies, which are extrapolated from a Gaussian smearing of 0.2 eV. Each energy had a search for lower electronic states. rev-vdW-DF2's also tested for a magnet, and the other methods have spin only where it found one. In a bond or a structure the slab's atoms are marked (s) and the layer's (l), and z is from the slab's highest atom under the layer alone. Atoms count as bonded within 1.22 times the sum of their covalent radii plus 0.1 Å, and hollows of different stacking aren't told apart. Wavenumbers are with the slab held still, so by the reduced mass the stretch of a bond to one of its atoms is too low, by up to about half where that atom is much the lighter. The layer is held still too, so the stretch of a heavy atom's bond to one of its light atoms can be several times too low. The layer's copies are spectators, and whatever the equation names is added to them. Every structure has that same count, which stay whole on the slab but are arranged anew, and its energy is taken against the layer alone, as its own search arranged it, which needn't be the lowest way. What is added can squeeze the spectators into the rest of a small cell, which can cost more than on a wide face at this coverage. Only a metal atom that is added, bare or in a complex, may bond to spectators, and not if one of its ligands is their like. Any other bond to one counts as another species, and so as another step. Whether such a layer would form, or last at a process's temperature, isn't tested here.", "the_layer_alone_in_rev-vdW-DF2": {"copies_by_their_bonds": {"H to 2 Ir": 10}}, "known_errors": ["Against 9 binding energies of H, O and small molecules on Ru, Rh and Ir, derived from measurements, the mean absolute error was 0.33 eV (29% of the mean size) in rev-vdW-DF2, 0.49 (43%) in r²SCAN+rVV10, 0.33 (29%) in optB88-vdW and 0.29 (25%) in RPBE. In rev-vdW-DF2, all of them were too strong. RPBE's error is mostly that of NH₃ and two alkanes, which it binds too weakly or not at all. In rev-vdW-DF2, 7 differences between them of over 0.2 eV (0.61 on average) were 25% off, and 100% had the right sign. So rev-vdW-DF2 missed our pass mark (0.2 eV and 25%, with differences under 50% off and 85% right in sign). Trends between faces are barely tested. No measured case had a halogen, a precursor or a large ligand, or was on Mo or a compound.", "In all 26 whole reactions that were checked against tabulated enthalpies (of metal halides, carbonyls and RuO₄), all four methods put the way from the gaseous precursor to the film too far uphill, by a mean 1.6 to 1.9 eV a molecule (47% to 57% of the mean size). Their spread doesn't show this error, and how it's shared among the steps is unknown.", "That check is of clean faces. Among spectators only two values were checked, water's binding among O on Ru and CO's barrier to burning among O on Rh (with 0.44 of a layer, against the measured 0.5), and the mean absolute error was 0.18 eV (20% of the mean size) in rev-vdW-DF2, 0.33 (37%) in r²SCAN+rVV10, 0.18 (21%) in optB88-vdW and 0.27 (30%) in RPBE. These are too few for a pass.", "A lower arrangement may exist. A fragment that is no step's reactant has seldom had such a start.", "Of 161 random states and tops on covered faces, a search twice as long from another seed found one lower by over 0.1 eV for 29 (18%), by 1.12 eV at most, and only a higher one for 25. It found one for 1 of the 2 that had none.", "In 14 random cases with no spin in the narrower cells, VASP's r²SCAN+rVV10 gave the saddles' heights over their two ends within 0.008 eV of this program's on average (1.0% of their mean size), and 0.04 eV at worst."], "search": "The learned potential PET-MAD relaxed 56 starts, and then 32 changes to the lowest. The starts brought the free molecule down onto the layer or into a hole in it, or took its poses from the clean face, so a lower form may lie behind a barrier. Some were set aside, as it broke up (4 starts). Another learned potential relaxed the lowest again. DFT relaxed 5 of the proposed structures. The given state is from one that was taken from the path of a step.", "reaction": "IrCp(CO)2(g) → IrCp(CO)2*", "its_energy_eV": {"covered": {"rev-vdW-DF2": -3.63, "r²SCAN+rVV10": -4.24, "optB88-vdW": -3.4, "RPBE": -1.15, "range": "3.09 eV, 100% of their mean size (0.84 eV without RPBE)", "signs": "agree"}, "clean": {"rev-vdW-DF2": -4.9, "r²SCAN+rVV10": -5.51, "optB88-vdW": -4.72, "RPBE": -2.63}}, "rise_from_the_clean_face_eV": {"rev-vdW-DF2": 1.26, "r²SCAN+rVV10": 1.27, "optB88-vdW": 1.31, "RPBE": 1.48, "range": "0.22 eV, 17% of their mean size (0.05 eV without RPBE)", "signs": "agree"}, "entrance": "PET-MAD pressed the molecule through the layer onto the slab and lifted it off in several ways, and DFT relaxed only the highest point of the lowest one or two, with the height of its centre held and springs that keep its bonds from stretching far, which can raise it. A point whose layer then moved by over 0.8 Å is passed over, so the easiest way in may be lower. It lay 3.4 Å from the slab, and at -0.51 eV against the free molecule in rev-vdW-DF2. So no clear barrier over the gas was seen, but the potential may hide one further in.", "in_rev-vdW-DF2": {"bonded": "Ir to 5 Ir; C to 1 Ir (×5)", "bonded_on_the_clean_face": "Ir to 5 Ir; C to 1 Ir (×5)", "bonds_to_the_slab_Å": {"Ir1–Ir(s)": [2.67, 2.67, 2.78, 2.82, 3.0], "C2–Ir(s)": [2.24], "C4–Ir(s)": [2.23], "C6–Ir(s)": [2.17], "C8–Ir(s)": [2.13], "C12–Ir(s)": [2.03]}, "own_bonds_Å": {"C2–C4": 1.44, "C4–C6": 1.48, "C6–C8": 1.52, "Ir1–C10": 2.26, "C2–C10": 1.51, "C8–C10": 1.52, "Ir1–C12": 2.07, "C12–O13": 1.18, "Ir1–C14": 1.86, "C14–O15": 1.16}, "bader_charge_e": -0.21, "bader_charges_e": {"Ir1": 0.37, "C2": -0.07, "C4": -0.1, "C6": -0.09, "C8": -0.09, "C10": -0.08, "C12": 0.8, "O13": -1.08, "C14": 0.95, "O15": -1.1}, "work_function_eV": {"the_layer_alone": 5.71, "with_it": 5.39}, "wavenumbers_cm-1": "52 65 70 77 108 129 157 206 220 237 322 344 395 399 426 432 485 507 515 588 619 722 735 827 858 880 920 935 966 983 1003 1029 1048 1164 1211 1218 1302 1313 1795 1985 2895 3011 3029 3083 3097", "to_the_nearest_spectators_Å": ["H9–H(l) 2.10", "C2–H(l) 2.57", "C6–H(l) 2.66"], "structure_Å": "Ir1 0.00 0.00 0.90; C2 2.77 1.46 1.99; H3 3.22 0.59 2.47; C4 3.35 2.77 2.11; H5 4.25 2.99 2.69; C6 2.33 3.79 1.80; H7 2.17 4.61 2.52; C8 1.10 3.00 1.36; H9 0.14 3.48 1.58; C10 1.26 1.59 1.89; H11 0.85 1.52 2.91; C12 -1.62 0.92 1.82; O13 -1.85 1.36 2.89; C14 0.52 -1.16 2.26; O15 0.86 -1.90 3.08; Ir(s) -0.38 1.15 -1.48; Ir(s) 0.18 -1.53 -1.41; Ir(s) 2.06 0.21 -0.78; Ir(s) -2.60 0.71 0.06; Ir(s) -2.06 -1.99 0.00; Ir(s) 3.87 1.95 0.10; Ir(s) 3.29 4.66 0.07; Ir(s) 1.47 2.94 -0.73; H(l) -1.47 3.63 0.24; H(l) 4.97 0.77 0.86; H(l) 3.42 6.11 1.12"}, "doubts": ["Some of these results are doubtful; see the notes after them."], "notes_on_the_results": {"doubts": ["IrCp(CO)2* has a ring that lies on the surface, and holds its Ir by only one carbon, so it's well on the way to splitting.", "IrCp(CO)2* on the clean face has a ring that lies on the slab, and holds its Ir by only one carbon, so it's well on the way to splitting.", "IrCp(CO)2* on the clean face has a pose 0.35 eV lower in rev-vdW-DF2 that counts as broken, though its Ir–C distance is only 2.79 Å, so its energy depends on where a bond is taken to end.", "In rev-vdW-DF2 3 of 5 starts of IrCp(CO)2* on the clean face didn't stay as they were. The lowest of those became Ir(CO)2* + (Cp)*, 0.52 eV below the given state, which may be short-lived.", "On PET-MAD 21 of 112 starts of IrCp(CO)2* on the clean face broke up, so it may split as it lands. Its state is only the lowest that stayed whole."]}, "run_times": ["a search for a fragment's layers with the learned potential PET-MAD (163 atoms): 3,599 s on 16 vCPUs (AMD EPYC).", "anneals by molecular dynamics, and relaxations with a learned potential, and not DFT (130 atoms): 64 s on one shared H100.", "relaxations with a learned potential, and not DFT, 2 runs (130 to 145 atoms): 1 to 2 s each on one shared H100.", "rev-vdW-DF2 relaxation of a slab in our DFT code, 9 runs (130 to 145 atoms): 131 to 1,404 s each on 16 vCPUs (AMD EPYC, Intel Xeon).", "rev-vdW-DF2 single point on a slab in our DFT code, with a search for lower electronic states, 7 runs (130 to 145 atoms): 92 to 683 s each on 16 vCPUs (AMD EPYC).", "a search for a fragment's poses with the learned potential PET-MAD (135 atoms): 1,987 s on 16 vCPUs (AMD EPYC).", "a search for a fragment's poses among spectators with the learned potential PET-MAD (145 atoms): 1,414 s on 16 vCPUs (AMD EPYC).", "r²SCAN+rVV10 single point on a slab in our DFT code, with a search for lower electronic states, 4 runs (130 to 145 atoms): 261 to 549 s each on 16 vCPUs (AMD EPYC, Intel Xeon).", "optB88-vdW single point on a slab in our DFT code, with a search for lower electronic states, 4 runs (130 to 145 atoms): 115 to 298 s each on 16 vCPUs (AMD EPYC, Intel Xeon).", "RPBE single point on a slab in our DFT code, with a search for lower electronic states, 4 runs (130 to 145 atoms): 70 to 112 s each on 16 vCPUs (AMD EPYC, Intel Xeon).", "rev-vdW-DF2 force constants of an adsorbate by finite differences in our DFT code, 3 runs (145 atoms): 1,674 to 2,632 s each on 16 vCPUs (Intel Xeon).", "rev-vdW-DF2 relaxation with a molecule's height held in our DFT code, with the learned potential PET-MAD choosing the steps, 2 runs (145 atoms): 602 to 1,076 s each on 16 vCPUs (AMD EPYC)."]}